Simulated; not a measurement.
{"formula": "YIrSi", "space_group": "P2_1/c", "property": "electric field gradients and quadrupole couplings", "method": {"name": "r²SCAN", "program": "dft", "known_error": "These runs use's own PAW data, which differ from the ground state's."}, "notes": ["The gradients are for atoms at rest. Vzz is the tensor's principal value of largest size. A coupling is the size of eQVzz/h, for the isotope's tabulated quadrupole moment Q (Stone, IAEA, INDC(NDS)-0833, 2021).", "Spin–orbit coupling is left out, which can move the gradients at and beside Ir. In our tests it moved some heavy elements' by next to nothing, and Bi's in Bi₂Se₃ by over half."], "caution": "Some of these results are doubtful; see the notes after them.", "values": {"sites": {"Y": {"Vzz_1e21_V_per_m2": -3.35, "asymmetry": 0.53}, "Ir": {"Vzz_1e21_V_per_m2": 13.0, "asymmetry": 0.58, "Vzz_axis": "at 64° to its shortest bond (to Si)", "isotope": "191Ir", "quadrupole_coupling_size_MHz": 257, "highest_NQR_line_MHz": 135}, "Si": {"Vzz_1e21_V_per_m2": -3.73, "asymmetry": 0.62}}}, "structure": {"cell": {"a": 5.771, "b": 5.549, "c": 7.673, "beta": 114.4}, "sites": [["Y", "4e", 0.2037, 0.1307, 0.3811], ["Ir", "4e", 0.3808, 0.6007, 0.2968], ["Si", "4e", 0.2314, 0.6289, 0.5401]], "relaxed_in": "r²SCAN", "starting_structure": "a calculated one from the Alexandria database"}, "ground_state": {"method": "r²SCAN", "program": "dft", "energy_above_hull_meV_per_atom": 23, "magnetic_order": "none"}, "notes_on_the_results": {"notes": ["By Löwdin's projections in the DFT code, Ir's d orbitals hold 8.11 electrons, and dxy + dx²−y² − (dxz + dyz)/2 − dz² is −0.18, with z along the axis of Vzz. These counts move charge from anions to cations, so they compare only between sites with like neighbours, and to about 0.03 electron. A positive imbalance makes Vzz more positive, but uneven p orbitals, which aren't counted, often outweigh it.", "The gradient at Ir is less sure than the known error says.", "At Y and Si, a coarser mesh of k-points may change the gradient by up to a quarter, or by 0.04 × 10²¹ V/m² where it is small.", "The remaining notes are on the crystal's structure and ground state.", "The crystal lies 23 meV per atom above another structure of this formula, one from the Materials Project in space group Pnma."]}, "run_times": {"this_property": ["r²SCAN single point with electric field gradients (12 atoms, 864 k-points): 3.4 min on 4 vCPUs (Intel Xeon).", "r²SCAN single point with electric field gradients on a coarser k-mesh as a check (12 atoms, 420 k-points): 88 s on 4 vCPUs (Intel Xeon).", "r²SCAN single point (12 atoms, 420 k-points): 14 s on 16 vCPUs (Intel Xeon).", "Together these used 23 vCPU-minutes."]}}